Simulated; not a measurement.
{"formula": "C26H28CoN4O12", "space_group": "P-1", "property": "Bader charges", "method": {"name": "r²SCAN+rVV10, with Bader's analysis of the density", "program": "our DFT code", "known_error": "In our tests on over 100 crystals, our DFT code's and VASP's mean charges of an element differed by 0.01 e in the median, and by about 0.3 e at most, in perchlorates, where our DFT code's match a calculation with all the electrons."}, "notes": ["Sites are numbered by element in the order of the structure's list, and are given only where an element's atoms differ by 0.05 e or more.", "A Bader charge is not an oxidation state: in a salt it's usually smaller, and in an alloy it also counts how the atoms share the space.", "Our own script averages the atoms' charges, and gives any maximum of the density on a bond between two like atoms of a non-metal or metalloid to those atoms.", "The remaining notes are on the crystal's structure and ground state.", "Without a U, the gap in r²SCAN+rVV10 of a compound with moments on an open d shell can be several times too narrow.", "r²SCAN+rVV10 can choose the wrong magnetic order, or give one to a crystal that really has none."], "caution": "The crystal's structure or ground state is in some doubt; see the notes after the results.", "structure": {"cell": {"a": 6.313, "b": 9.459, "c": 11.977, "alpha": 76.34, "beta": 76.3, "gamma": 89.76}, "sites": [["N", "2i", 0.1058, 0.2177, 0.9559], ["N", "2i", 0.2616, 0.4203, 0.966], ["H", "2i", -0.0048, 0.4802, 0.4076], ["H", "2i", 0.0706, 0.8847, 0.288], ["H", "2i", 0.0944, 0.945, 0.6406], ["H", "2i", 0.127, 0.2785, 0.769], ["H", "2i", 0.1531, 0.2456, 0.1204], ["H", "2i", 0.1912, 0.7196, 0.3409], ["H", "2i", 0.323, 0.5334, 0.7821], ["H", "2i", 0.348, 0.9973, 0.0973], ["H", "2i", 0.3077, 0.4976, 0.1071], ["H", "2i", 0.3536, 0.8862, 0.2856], ["H", "2i", 0.3579, 0.9005, 0.0047], ["H", "2i", 0.331, 0.2497, 0.2739], ["H", "2i", 0.3585, 0.6292, 0.97], ["H", "2i", 0.4925, 0.7085, 0.4113], ["Co", "1a", 0, 0, 0], ["C", "2i", 0.1607, 0.3092, 0.8443], ["C", "2i", 0.1686, 0.2877, 0.0268], ["C", "2i", 0.1921, 0.8369, 0.3342], ["C", "2i", 0.2248, 0.3756, 0.4613], ["C", "2i", 0.2367, 0.8831, 0.6202], ["C", "2i", 0.2582, 0.4356, 0.849], ["C", "2i", 0.2779, 0.8337, 0.5164], ["C", "2i", 0.3314, 0.9044, 0.808], ["C", "2i", 0.3777, 0.854, 0.6951], ["C", "2i", 0.3785, 0.516, 0.012], ["C", "2i", 0.4042, 0.2797, 0.4337], ["C", "2i", 0.4404, 0.227, 0.3322], ["C", "2i", 0.4577, 0.7515, 0.4893], ["O", "2i", 0.1155, 0.4161, 0.3794], ["O", "2i", 0.1601, 0.971, 0.8325], ["O", "2i", 0.134, 0.868, 0.4481], ["O", "2i", 0.1866, 0.4173, 0.5541], ["O", "2i", 0.2635, 0.9274, 0.0747], ["O", "2i", 0.4667, 0.8735, 0.8722]], "relaxed_in": "r²SCAN+rVV10", "starting_structure": "a measured one from the Crystallography Open Database"}, "values": {"mean_charges_e": {"N": -1.33, "H": 0.21, "Co": 1.42, "C": 0.5, "O": -1.24}, "charges_of_unlike_sites_e": {"H1": 0.66, "H2": 0.09, "H3": 0.11, "H4": 0.12, "H5": 0.13, "H6": 0.03, "H7": 0.12, "H8": 0.62, "H9": 0.06, "H10": 0.04, "H11": 0.64, "H12": 0.08, "H13": 0.09, "H14": 0.09, "C1": 0.45, "C2": 1.08, "C3": 0.45, "C4": 1.64, "C5": -0.01, "C6": 0.33, "C7": 0.56, "C8": 1.71, "C9": -0.02, "C10": 0.37, "C11": 0.0, "C12": -0.02, "C13": -0.02, "O1": -1.24, "O2": -1.27, "O3": -1.16, "O4": -1.26, "O5": -1.25, "O6": -1.28}, "mean_basin_volumes_Å3": {"N": 12.5, "H": 5.4, "Co": 9.2, "C": 9.6, "O": 16.3}}, "ground_state": {"method": "r²SCAN+rVV10", "program": "our DFT code", "energy_above_hull_meV_per_atom": 190, "magnetic_order": "ferromagnetic", "kind_of_order_is_decided_in_this_method": false}, "notes_on_the_results": {"notes": ["The basins leave out 3% of the cell, where the density is under 0.001 electrons per bohr³.", "The remaining notes are on the crystal's structure and ground state.", "Its volume ends 6% smaller than in the measured structure from which it began. The calculation leaves out thermal and zero-point expansion.", "The magnetic order is undecided, since the lowest states are too close to rank with confidence."]}, "run_times": {"this_property": ["Our DFT code, r²SCAN+rVV10 single point with Bader charges (71 atoms, 72 k-points, spin-polarised): 5.1 min on 16 vCPUs (AMD EPYC)."]}}